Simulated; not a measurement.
{"formula": "MnH2I2", "space_group": "C2/m", "property": "magnetocrystalline anisotropy and orbital moments", "method": {"name": "r²SCAN with spin–orbit coupling, in the projected form, by second variation", "program": "dft", "known_error": "On insulators with first-row d³ or high-spin d⁵ ions in our tests, it missed the measured anisotropy by up to 0.35 meV per magnetic atom. On eight of those in the DFT code, second variation missed by up to 0.13 meV, which was half of that crystal's measured value, and gave the wrong sign for one with a tiny anisotropy. r²SCAN has no unique form for spins that can tilt. On 60 random magnets with small cells, in the DFT code but with older PAW data and coarser k-meshes, the spin–orbit part in its multicollinear form, which we trust less, differed from the projected form's by a median of 21%, and had the other sign for 6. In the projected form, second variation came within 10% of self-consistent runs for 56 of the 58 of those that had both."}, "notes": ["These values belong to the calculated collinear order, which may well not be the real one, and another order would have others.", "The anisotropy is for 0 K, and includes the dipolar energy. We haven't tested the orbital moments against measurements.", "The remaining notes are on the crystal's structure and ground state.", "In our tests on five chlorides and bromides, the gap in r²SCAN with a U was up to 1.5 eV too narrow.", "With spin–orbit coupling a gap in r²SCAN+U+rVV10 is usually too narrow, so it needn't be nearer the real one than the gap without.", "r²SCAN+U+rVV10 can choose the wrong magnetic order, or give one to a crystal that really has none."], "caution": "Some of these results are doubtful; see the notes after them.", "values": {"anisotropy_constant_MJ_per_m3": 0.0012, "anisotropy_energy_meV_per_magnetic_atom": 0.001, "easy_axis": "b", "hard_axis": "[−0.21 0 1]", "direction_is_clear_of_the_known_error": false, "spin_magnetisation_T": 0.44, "orbital_moments_μB": {"spins along b": {"Mn": 0.025, "I": 0.005}, "spins along [1 0 0.14]": {"Mn": 0.025, "I": 0.005}}}, "structure": {"cell": {"a": 7.171, "b": 4.147, "c": 8.98, "beta": 90.4}, "sites": [["Mn", "2a", 0, 0, 0], ["H", "4i", 0.0433, 0, 0.5231], ["I", "4i", 0.3319, 0, 0.8142]], "relaxed_in": "r²SCAN+U+rVV10 (U = 1.7 eV on Mn)", "starting_structure": "a calculated one from the Alexandria database"}, "ground_state": {"method": "r²SCAN+U+rVV10", "program": "dft", "energy_above_hull_meV_per_atom": 15, "magnetic_order": "ferromagnetic", "kind_of_order_is_decided_in_this_method": false}, "notes_on_the_results": {"notes": ["Spin–orbit coupling is added to the collinear state by second variation. In r²SCAN the spin moments within atomic spheres are Mn 4.58, I 0.08 μB. This calculation leaves out the U, so its moments and gap differ from the ground state's. Without spin–orbit coupling, and on a rough k-mesh, the gap is about 2.1 eV.", "The easiest direction comes out as b. Spins along [1 0 0.14] cost 0.0010 meV per magnetic atom more, and along [−0.21 0 1], the hardest, 0.0309. The barrier between the first two is K = 0.0012 MJ/m³, to within about 0.0001 from the k-points and their smearing. K is less than semilocal functionals usually miss by in an insulator, so which direction is easier isn't settled.", "In meV per magnetic atom, the energy along [1 0 0.14] less that along b is made of −0.0013 from spin–orbit coupling in second variation and +0.0023 from the dipolar fields between the atoms (without a sample's shape). Half the change in each element's spin–orbit energy is Mn −0.0009, H +0.0000, I +0.0001. That splits what two elements cause together equally between them, and would add up to the first part if second order were exact. Here the shares add up to −0.0009, which is far from it, so they are at best a rough guide to which element causes the anisotropy.", "Orbital moments are means over a site's atoms, projected on orthogonalised (Löwdin) atomic orbitals, in second variation, and positive where parallel to the atom's spin.", "The anisotropy field 2|K|/M would be 0.0069 T and the hardness 0.09, but no field, magnetic hardness or energy product is given as a value, since K's sign isn't settled.", "The dipolar part is summed over the spin density of the run without spin–orbit coupling. It leaves out each atom's field on itself, taking an atom to be all the points that lie nearest to it.", "In its projected form, r²SCAN sees the spin density only along the direction that is being tested, so a tilt of the spins away from that direction has no exchange field.", "The finest k-mesh has 576 points, with a smearing of 0.05 eV. The directions are compared by their free energies at that smearing. The PAW data and the cutoff, of 561 eV, are the defaults of the DFT code.", "The remaining notes are on the crystal's structure and ground state.", "The magnetic order is undecided, since the lowest states are too close to rank with confidence."]}, "run_times": {"this_property": ["r²SCAN single point (5 atoms, 72 k-points, spin-polarised): 9 s on 4 vCPUs (Intel Xeon).", "NumPy and SciPy, dipolar sum over the spin density: 3 s on 4 vCPUs (Intel Xeon).", "r²SCAN single point with force-theorem magnetic anisotropy, continued from the converged state, 2 runs (5 atoms, 72 k-points, spin-polarised): 15 s and 52 s (576-point k-mesh for the non-self-consistent bands) on 4 vCPUs (Intel Xeon).", "Together these used 5.3 vCPU-minutes."]}}